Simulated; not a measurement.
{"formula": "BiNbO4", "space_group": "Pnna", "property": "relaxed structure and ground state", "method": {"name": "PBE+D3", "program": "dft", "in_general": "The crystal is relaxed with density functional theory in a plane-wave PAW code, using PBE+D3, with spin. That is PBE, a GGA functional, with the D3(BJ) correction for dispersion forces. DFT starts from a learned potential's guess (PET-MAD or PET-OMat) where that lies near the starting structure, and from the starting structure too where the guess goes far. A few collinear magnetic orders are tried wherever a moment survives, and the relaxation keeps the starting symmetry unless such an order lowers it. All this is at 0 K, for perfectly ordered crystals, without zero-point energy, spin–orbit coupling or a Hubbard U.", "caveats": ["Spin–orbit coupling, which is left out, may narrow this gap. In our tests on 266 insulators with bismuth, pooled over methods from PBE and r²SCAN to hybrids and G₀W₀, it took 0.45 eV off the gap in the median, and up to 1.7."]}, "values": {"volume_Å3_per_atom": 14.01, "density_g_per_cm3": 7.23, "formation_energy_eV_per_atom": -2.139, "band_gap_eV": 3.03, "least_direct_gap_eV": 3.11, "magnetic_order": "none"}, "structure": {"cell": {"a": 5.736, "b": 11.675, "c": 5.02}, "sites": [["Bi", "4c", 0.25, 0, 0.2235], ["Nb", "4d", 0.6546, 0.25, 0.25], ["O", "8e", 0.0818, 0.0992, 0.9149], ["O", "8e", 0.1403, 0.692, 0.0033]], "relaxed_in": "PBE+D3", "starting_structure": "a measured one from the Crystallography Open Database", "before_relaxation": {"space_group": "Pnna", "cell": {"a": 5.683, "b": 11.717, "c": 4.985}, "sites": [["Bi", "4c", 0.25, 0, 0.2186], ["Nb", "4d", 0.6502, 0.25, 0.25], ["O", "8e", 0.083, 0.097, 0.907], ["O", "8e", 0.145, 0.686, 0.005]]}}, "measured": ["Measured at an unlisted temperature: a = 5.683 Å, b = 11.717 Å and c = 4.985 Å (Lee et al., Journal of Solid State Chemistry 174, 310, 2003; COD 1532718). The relaxed volume is 1.3% larger. In the measured cell, the relaxed fractional coordinates put every atom within 0.08 Å of its measured place."], "notes_on_the_results": {"notes": ["Relaxed BiNbO₄: space group Pnna, 24 atoms in the primitive cell, 14.01 Å³ per atom, 7.23 g/cm³", "Neighbours: Bi has 6 O (2 at 2.16, 2 at 2.33 and 2 at 2.70 Å). Nb has 6 O (2 at 1.86, 2 at 1.99 and 2 at 2.20 Å) [NbO₆ octahedron, uneven bonds, angles 79 to 102°]. O1 has 1 Nb at 1.99 Å and 2 Bi at 2.16 and 2.33 Å. O2 has 2 Nb at 1.86 and 2.20 Å (139° apart) and 1 Bi at 2.70 Å. The shortest Bi–Bi distance is 3.64 Å, Bi–Nb 3.73 Å and Nb–Nb 3.81 Å.", "Formation energy: −2.139 eV per atom, from rhombohedral Bi (space group R-3m), bcc Nb (space group Im-3m) and O₂ molecules.", "Magnetism: no moments survive from a start with parallel spins.", "Band gap (PBE+D3): 3.03 eV, indirect, from Γ to a point near k = (0.24, 0, 0). At their nearest, the two edges' k-points lie 0.26 Å⁻¹ apart. The least direct gap is 3.11 eV, at a point near k = (0.14, 0, 0). Spin–orbit coupling, which is left out, may narrow this gap. In our tests on 266 insulators with bismuth, pooled over methods from PBE and r²SCAN to hybrids and G₀W₀, it took 0.45 eV off the gap in the median, and up to 1.7. Here k is in the reciprocal axes of the conventional cell."]}, "run_times": {"this_calculation": ["PBE+D3 single point, 2 runs (24 atoms): 20 s (24 k-points, spin-polarised) and 85 s (120 k-points) on 4 vCPUs (Intel Xeon).", "PBE+D3 relaxation (24 atoms, 24 k-points, 6 steps): 20 s on 4 vCPUs (Intel Xeon).", "PBE+D3 single point with band energies (24 atoms, 24 k-points, bands at 77 k-points): 10 s on 16 vCPUs (AMD EPYC).", "PBE+D3 single point with band energies (24 atoms, 24 k-points, bands at 35 k-points): 76 s on 4 vCPUs (Intel Xeon).", "s-dftd3, D3 dispersion energies at several volumes (24 atoms): 1 s on 4 vCPUs (AMD EPYC).", "Together these used 16 vCPU-minutes."]}}